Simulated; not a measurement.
{"formula": "MnPa6Br15", "space_group": "Im-3m", "property": "magnetic ground state among collinear orders", "method": {"name": "r²SCAN+U+rVV10 (U = 1.7 eV on Mn)", "program": "dft", "known_error": "On oxides and halides with a U in our tests, it told rightly whether a magnet has a net moment or is an antiferromagnet in 158 of 184, missed measured ordered moments by 0.3 μB on average, and gave an order to 10 of 11 that really have none."}, "notes": ["The moments are spins alone, and a site's is that within a sphere whose radius is about 0.4 of its atom's shortest bond.", "The values with spin–orbit coupling rest on a further run, with no atom moved and the spins started along c. All the others leave it out.", "Few compounds of Pa have been made, so a missing competing phase is likelier than usual.", "A partly filled 5f shell has several states in r²SCAN, and a calculation can end in one that is up to 0.1 eV per atom above the lowest, with another gap and another ranking of the magnetic orders. In our tests, r²SCAN's volumes for metals with moments on uranium, plutonium or americium ran from 6% too small to 15% too large."], "caution": "Some of these results are doubtful; see the notes after them.", "structure": {"cell": {"a": 11.243}, "sites": [["Mn", "2a", 0, 0, 0], ["Pa", "12e", 0.2366, 0, 0], ["Br", "6b", 0, 0.5, 0.5], ["Br", "24h", 0, 0.2552, 0.2552]], "relaxed_in": "r²SCAN+U+rVV10 (U = 1.7 eV on Mn)", "starting_structure": "a guess, made by putting other elements into another crystal's structure, and relaxing or resizing it with learned potentials"}, "values": {"magnetic_order": "ferrimagnetic", "kind_of_order_is_decided_in_this_method": false, "net_moment_μB_per_formula_unit": 6.0, "magnetisation_T": 0.098, "site_moments_μB": {"Mn": -1.13, "Pa": 0.84}, "spin_polarisation_at_fermi_level_percent": -89, "whole_band_gap_of_the_insulating_spin_eV": 0.59, "with_spin_orbit": {"sizes_of_spin_moments_μB": {"Mn": 1.11, "Pa": 0.84}, "net_spin_moment_μB_per_formula_unit": 6.34}, "without_it_on_the_same_k_points": {"sizes_of_spin_moments_μB": {"Mn": 1.14, "Pa": 0.84}, "net_spin_moment_μB_per_formula_unit": 6.0}, "list_of_orders": [{"order": "the ground state's order (spins opposed in all of the Mn–Pa pairs at 2.66 Å, none of the Pa–Pa pairs at 3.76 Å, none at 5.92 Å and none at 7.01 Å)", "energy_meV_per_magnetic_atom": 0}, {"order": "spins opposed in all of the Mn–Pa pairs at 2.66 Å, none of the Pa–Pa pairs at 3.76 Å, none at 5.92 Å and all at 7.01 Å", "energy_meV_per_magnetic_atom": 0.3}, {"order": "spins opposed in 5/6 of the Mn–Pa pairs at 2.66 Å, 1/3 of the Pa–Pa pairs at 3.76 Å, 1/3 at 5.92 Å and 1/3 at 7.01 Å", "energy_meV_per_magnetic_atom": 19.5}, {"order": "spins opposed in half of the Mn–Pa pairs at 2.66 Å, half of the Pa–Pa pairs at 3.76 Å, all at 5.92 Å and half at 7.01 Å (0.4 μB on Mn)", "energy_meV_per_magnetic_atom": 49}]}, "ground_state": {"method": "r²SCAN+U+rVV10", "program": "dft", "energy_above_hull_meV_per_atom": 143}, "notes_on_the_results": {"notes": ["By their coarse meshes of k-points, the list's energies can be several meV off.", "The polarisation is averaged over about 0.1 eV, and is negative since it favours the minority spin.", "The lowest calculated mixture of competing phases rests on the fitted energy of Mn, with which that metal's compounds are usually off by 0.1 eV for each of its atoms, and seldom by over 0.3. Alloys and other metal-rich compounds of Mn are left out in r²SCAN+U+rVV10, and one of them might lower the mixture.", "The moments on protactinium are the spins alone, without the orbital moment, which opposes the spin and is usually as large or larger. The real moments on protactinium, and their order, may be quite different, and in many such metals they vanish.", "The magnetic order is undecided, since the lowest states are too close to rank with confidence. One of them has opposed spins and no net moment, and the values are for another. Spins are opposed in all of the Mn–Pa pairs at 2.66 Å and in none of the Pa–Pa pairs at 3.76 Å. The pairs that Br bridges at over 140° are Pa–Br–Pa at 5.92 Å (180°), all parallel.", "This is the lowest state found from 16 collinear starts. The list's distances and energies, per Mn or Pa atom, are from rougher runs with fewer k-points, on the structure relaxed from parallel spins. Some spins of a parallel start turned over by themselves, so there is no relaxed parallel state to compare with. The list leaves out further states, from +19.5 up.", "The electrons with a U may settle in several states, and this is the lowest that a search found in this cell. A run that starts from free atoms' orbitals, with high parallel spins, ends instead in another metallic state. That lies 16 meV per atom above the lowest state that a search of the orbitals finds, with both on a starting guess that a learned potential had relaxed and DFT hadn't.", "It is a half-metal, with its gap in the majority spin. The polarisation's average reaches an edge of that gap, so the polarisation isn't a half-metal's 100% in the other spin, and the crystal may only be near one. DFT can miss strong correlation in the 5f bands of protactinium, so the real states at the Fermi level may be quite different.", "The crystal comes out as a metal with its U, which suits insulators: a U favours moments, and an order of charges or orbitals that would open a gap can be missed.", "Spin–orbit coupling takes the ground state's density of states at the Fermi level from 0.34 to 0.54 per eV per atom. So large a change may come from a sharp peak, and is then unreliable."]}}